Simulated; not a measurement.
{"series": "Ions by the loss of O from ReOₙ(OMe), in the gas", "what_changes": "the number of O ligands, n", "about": "These values are gathered from the members' own records, and the series may have further members that aren't given here. A pair of members is compared in the methods that have both. The methods disagree on it if two put it in opposite orders, each by more than any stated margin, and it's otherwise too close to tell if one is within that margin. Signs are counted likewise. A percentage is null where the mean size is within the margin. Agreement between methods doesn't show that they're right.", "quantities": [{"quantity": "the threshold at 0 K of dissociative attachment, with the electron on what is lost, in eV", "methods_and_checks": ["A threshold is the least energy that an electron has to bring for the parts at rest, with no barrier or resonance calculated, and a negative one means that the step gives out energy. Single points in PySCF, in a triple-zeta basis with diffuse functions (quadruple zeta for CCSD(T)), on ωB97X-D3(BJ) structures, with a shared spin–orbit shift and, unless the value is vertical, zero-point energy. A member may never have been made. Each ion has the lowest form that any start reached. Other isomers weren't searched for, and may lie lower. Thresholds of attachment aren't checked against measurements."], "members": [{"member": "e⁻ + ReO(OMe) → Re(OMe) + O⁻", "ωB97M-V": 5.43, "PBE0-D3(BJ)": 5.63, "r²SCAN-D4": 5.99, "B2GP-PLYP-D3(BJ)": 5.87, "CCSD(T)": 5.65}, {"member": "e⁻ + ReO2(OMe) → ReO(OMe) + O⁻", "ωB97M-V": 5.28, "PBE0-D3(BJ)": 5.46, "r²SCAN-D4": 5.73, "B2GP-PLYP-D3(BJ)": 5.8, "CCSD(T)": 5.6}, {"member": "e⁻ + ReO3(OMe) → ReO2(OMe) + O⁻", "ωB97M-V": 4.15, "PBE0-D3(BJ)": 4.51, "r²SCAN-D4": 4.85, "B2GP-PLYP-D3(BJ)": 4.69, "CCSD(T)": 4.44}], "agreement": {"margin": 0.05, "all methods": {"on_each_member's_sign": {"agree": 3, "disagree": 0}, "on_each_pair's_order": {"agree": 2, "disagree": 0, "too_close_to_tell": 1}}, "PBE0-D3(BJ) against ωB97M-V": {"on_each_member's_sign": {"agree": 3, "disagree": 0}, "on_each_pair's_order": {"agree": 3, "disagree": 0}, "mean_difference": 0.247, "mean_absolute_difference_as_percent_of_the_mean_size": 5.0, "mean_absolute_difference_in_changes_between_members_as_percent_of_their_mean_size": 14.1}, "r²SCAN-D4 against ωB97M-V": {"on_each_member's_sign": {"agree": 3, "disagree": 0}, "on_each_pair's_order": {"agree": 3, "disagree": 0}, "mean_difference": 0.57, "mean_absolute_difference_as_percent_of_the_mean_size": 11.5, "mean_absolute_difference_in_changes_between_members_as_percent_of_their_mean_size": 19.5}, "B2GP-PLYP-D3(BJ) against ωB97M-V": {"on_each_member's_sign": {"agree": 3, "disagree": 0}, "on_each_pair's_order": {"agree": 3, "disagree": 0}, "mean_difference": 0.5, "mean_absolute_difference_as_percent_of_the_mean_size": 10.1, "mean_absolute_difference_in_changes_between_members_as_percent_of_their_mean_size": 7.8}, "CCSD(T) against ωB97M-V": {"on_each_member's_sign": {"agree": 3, "disagree": 0}, "on_each_pair's_order": {"agree": 2, "disagree": 0, "too_close_to_tell": 1}, "mean_difference": 0.277, "mean_absolute_difference_as_percent_of_the_mean_size": 5.6, "mean_absolute_difference_in_changes_between_members_as_percent_of_their_mean_size": 7.8}}}, {"quantity": "the threshold at 0 K of dissociative ionisation, in eV", "methods_and_checks": ["A threshold is the least energy that an electron has to bring for the parts at rest, with no barrier or resonance calculated, and a negative one means that the step gives out energy. Single points in PySCF, in a triple-zeta basis with diffuse functions (quadruple zeta for CCSD(T)), on ωB97X-D3(BJ) structures, with a shared spin–orbit shift and, unless the value is vertical, zero-point energy. A member may never have been made. Each ion has the lowest form that any start reached. Other isomers weren't searched for, and may lie lower. The check that follows covers only the members that are marked as within it. On 16 measured thresholds of dissociative ionisation (of halomethanes, three hydrides and three carbonyls), ωB97M-V is off by a mean of 0.25 eV (2.1%), which passes the limit of 3% that was set beforehand, as do its trends."], "members": [{"member": "e⁻ + ReO(OMe) → Re(OMe)⁺ + O + 2 e⁻", "note": "CCSD(T) is unsure, since its triples move it by 0.77 eV for this value.", "ωB97M-V": 14.34, "PBE0-D3(BJ)": 14.05, "r²SCAN-D4": 14.42, "B2GP-PLYP-D3(BJ)": 14.51, "CCSD(T)": 14.32}, {"member": "e⁻ + ReO2(OMe) → ReO(OMe)⁺ + O + 2 e⁻", "note": "CCSD(T) is unsure, since its triples move it by 0.61 eV for this value.", "ωB97M-V": 14.96, "PBE0-D3(BJ)": 14.76, "r²SCAN-D4": 15.06, "B2GP-PLYP-D3(BJ)": 15.17, "CCSD(T)": 15.01}, {"member": "e⁻ + ReO3(OMe) → ReO2(OMe)⁺ + O + 2 e⁻", "ωB97M-V": 14.78, "PBE0-D3(BJ)": 14.82, "r²SCAN-D4": 15.11, "B2GP-PLYP-D3(BJ)": 14.96, "CCSD(T)": 14.86}], "agreement": {"margin": 0.05, "all methods": {"on_each_member's_sign": {"agree": 3, "disagree": 0}, "on_each_pair's_order": {"agree": 2, "disagree": 1}}, "PBE0-D3(BJ) against ωB97M-V": {"on_each_member's_sign": {"agree": 3, "disagree": 0}, "on_each_pair's_order": {"agree": 2, "disagree": 1}, "mean_difference": -0.15, "mean_absolute_difference_as_percent_of_the_mean_size": 1.2, "mean_absolute_difference_in_changes_between_members_as_percent_of_their_mean_size": 53.2}, "r²SCAN-D4 against ωB97M-V": {"on_each_member's_sign": {"agree": 3, "disagree": 0}, "on_each_pair's_order": {"agree": 2, "disagree": 0, "too_close_to_tell": 1}, "mean_difference": 0.17, "mean_absolute_difference_as_percent_of_the_mean_size": 1.2, "mean_absolute_difference_in_changes_between_members_as_percent_of_their_mean_size": 40.3}, "B2GP-PLYP-D3(BJ) against ωB97M-V": {"on_each_member's_sign": {"agree": 3, "disagree": 0}, "on_each_pair's_order": {"agree": 3, "disagree": 0}, "mean_difference": 0.187, "mean_absolute_difference_as_percent_of_the_mean_size": 1.3, "mean_absolute_difference_in_changes_between_members_as_percent_of_their_mean_size": 6.5}, "CCSD(T) against ωB97M-V": {"on_each_member's_sign": {"agree": 3, "disagree": 0}, "on_each_pair's_order": {"agree": 3, "disagree": 0}, "mean_difference": 0.0367, "mean_absolute_difference_as_percent_of_the_mean_size": 0.3, "mean_absolute_difference_in_changes_between_members_as_percent_of_their_mean_size": 16.1}}}, {"quantity": "the threshold at 0 K of dissociative attachment, with the electron on what remains, in eV", "methods_and_checks": ["A threshold is the least energy that an electron has to bring for the parts at rest, with no barrier or resonance calculated, and a negative one means that the step gives out energy. Single points in PySCF, in a triple-zeta basis with diffuse functions (quadruple zeta for CCSD(T)), on ωB97X-D3(BJ) structures, with a shared spin–orbit shift and, unless the value is vertical, zero-point energy. A member may never have been made. Each ion has the lowest form that any start reached. Other isomers weren't searched for, and may lie lower. Thresholds of attachment aren't checked against measurements."], "members": [{"member": "e⁻ + ReO(OMe) → Re(OMe)⁻ + O", "note": "CCSD(T) is unsure, since its triples move it by 0.65 eV for this value.", "ωB97M-V": 5.99, "PBE0-D3(BJ)": 6.09, "r²SCAN-D4": 6.56, "B2GP-PLYP-D3(BJ)": 6.41, "CCSD(T)": 6.0}, {"member": "e⁻ + ReO2(OMe) → ReO(OMe)⁻ + O", "ωB97M-V": 5.13, "PBE0-D3(BJ)": 5.26, "r²SCAN-D4": 5.68, "B2GP-PLYP-D3(BJ)": 5.53, "CCSD(T)": 5.28}, {"member": "e⁻ + ReO3(OMe) → ReO2(OMe)⁻ + O", "note": "CCSD(T) is unsure, since its triples move it by 0.70 eV for this value.", "ωB97M-V": 3.91, "PBE0-D3(BJ)": 4.24, "r²SCAN-D4": 4.77, "B2GP-PLYP-D3(BJ)": 4.59, "CCSD(T)": 4.22}], "agreement": {"margin": 0.05, "all methods": {"on_each_member's_sign": {"agree": 3, "disagree": 0}, "on_each_pair's_order": {"agree": 3, "disagree": 0}}, "PBE0-D3(BJ) against ωB97M-V": {"on_each_member's_sign": {"agree": 3, "disagree": 0}, "on_each_pair's_order": {"agree": 3, "disagree": 0}, "mean_difference": 0.187, "mean_absolute_difference_as_percent_of_the_mean_size": 3.7, "mean_absolute_difference_in_changes_between_members_as_percent_of_their_mean_size": 11.1}, "r²SCAN-D4 against ωB97M-V": {"on_each_member's_sign": {"agree": 3, "disagree": 0}, "on_each_pair's_order": {"agree": 3, "disagree": 0}, "mean_difference": 0.66, "mean_absolute_difference_as_percent_of_the_mean_size": 13.2, "mean_absolute_difference_in_changes_between_members_as_percent_of_their_mean_size": 14.9}, "B2GP-PLYP-D3(BJ) against ωB97M-V": {"on_each_member's_sign": {"agree": 3, "disagree": 0}, "on_each_pair's_order": {"agree": 3, "disagree": 0}, "mean_difference": 0.5, "mean_absolute_difference_as_percent_of_the_mean_size": 10.0, "mean_absolute_difference_in_changes_between_members_as_percent_of_their_mean_size": 13.5}, "CCSD(T) against ωB97M-V": {"on_each_member's_sign": {"agree": 3, "disagree": 0}, "on_each_pair's_order": {"agree": 3, "disagree": 0}, "mean_difference": 0.157, "mean_absolute_difference_as_percent_of_the_mean_size": 3.1, "mean_absolute_difference_in_changes_between_members_as_percent_of_their_mean_size": 14.4}}}]}